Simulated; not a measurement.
{"formula": "Mg2In4Ga", "space_group": "P1", "property": "Bader charges", "method": {"name": "r²SCAN, with Bader's analysis of the density", "program": "our DFT code", "known_error": "In our tests on over 100 crystals, our DFT code's and VASP's mean charges of an element differed by 0.01 e in the median, and by about 0.3 e at most, in perchlorates, where our DFT code's match a calculation with all the electrons."}, "notes": ["Sites are numbered by element in the order of the structure's list, and are given only where an element's atoms differ by 0.05 e or more.", "A Bader charge is not an oxidation state: in a salt it's usually smaller, and in an alloy it also counts how the atoms share the space.", "Our own script averages the atoms' charges, and gives any maximum of the density on a bond between two like atoms of a non-metal or metalloid to those atoms.", "Electrons between the atoms, as in an electride, count as an atom's unless the density has a maximum there."], "structure": {"cell": {"a": 6.449, "b": 7.147, "c": 7.675, "alpha": 70.56, "beta": 89.58, "gamma": 76.71}, "sites": [["Mg", "1a", 0, 0, 0], ["Mg", "1a", 0.0821, 0.6991, 0.4406], ["Mg", "1a", 0.2211, 0.1408, 0.295], ["Mg", "1a", 0.577, 0.7043, 0.4399], ["In", "1a", 0.2885, 0.8383, 0.717], ["In", "1a", 0.3657, 0.564, 0.1407], ["In", "1a", 0.4357, 0.2921, 0.58], ["In", "1a", 0.4913, 1.0081, 0.0029], ["In", "1a", 0.7349, 0.1163, 0.2994], ["In", "1a", 0.7945, 0.8241, 0.7336], ["In", "1a", 0.8646, 0.5635, 0.1562], ["In", "1a", 0.935, 0.2869, 0.5881], ["Ga", "1a", 0.142, 0.4066, 0.8805], ["Ga", "1a", 0.6602, 0.41, 0.8719]], "relaxed_in": "r²SCAN", "starting_structure": "a calculated one from the Alexandria database"}, "values": {"mean_charges_e": {"Mg": 1.39, "In": -0.6, "Ga": -0.39}, "charges_of_unlike_sites_e": {"In1": -0.83, "In2": -0.48, "In3": -0.44, "In4": -0.52, "In5": -0.94, "In6": -0.46, "In7": -0.58, "In8": -0.54, "Ga1": -0.46, "Ga2": -0.31}, "mean_basin_volumes_Å3": {"Mg": 8.6, "In": 30.2, "Ga": 23.6}}, "ground_state": {"method": "r²SCAN", "program": "our DFT code", "energy_above_hull_meV_per_atom": 72, "magnetic_order": "none"}, "run_times": {"this_property": ["Our DFT code, r²SCAN single point with Bader charges (14 atoms, 288 k-points): 44 s on 16 vCPUs (AMD EPYC)."]}}